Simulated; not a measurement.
{"formula": "Ca2MgScSe4", "space_group": "P2/m", "property": "Bader charges", "method": {"name": "r²SCAN, with Bader's analysis of the density", "program": "our DFT code", "known_error": "In our tests on over 100 crystals, our DFT code's and VASP's mean charges of an element differed by 0.01 e in the median, and by about 0.3 e at most, in perchlorates, where our DFT code's match a calculation with all the electrons."}, "notes": ["A Bader charge is not an oxidation state: in a salt it's usually smaller, and in an alloy it also counts how the atoms share the space.", "Our own script averages the atoms' charges, and gives any maximum of the density on a bond between two like atoms of a non-metal or metalloid to those atoms.", "Electrons between the atoms, as in an electride, count as an atom's unless the density has a maximum there."], "structure": {"cell": {"a": 6.982, "b": 3.997, "c": 6.988, "beta": 109.37}, "sites": [["Ca", "1a", 0, 0, 0], ["Ca", "1f", 0, 0.5, 0.5], ["Mg", "1e", 0.5, 0.5, 0], ["Sc", "1g", 0.5, 0, 0.5], ["Se", "2m", 0.2718, 0, 0.7578], ["Se", "2n", 0.2686, 0.5, 0.2557]], "relaxed_in": "r²SCAN", "starting_structure": "a calculated one from the Alexandria database"}, "values": {"mean_charges_e": {"Ca": 1.45, "Mg": 1.69, "Sc": 1.66, "Se": -1.56}, "mean_basin_volumes_Å3": {"Ca": 13.6, "Mg": 6.2, "Sc": 11.8, "Se": 34.7}}, "ground_state": {"method": "r²SCAN", "program": "our DFT code", "energy_above_hull_meV_per_atom": 59, "magnetic_order": "none"}, "run_times": {"this_property": ["Our DFT code, r²SCAN single point with Bader charges (8 atoms, 480 k-points): 15 s on 16 vCPUs (AMD EPYC)."]}}